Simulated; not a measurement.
{"formula": "K2MoBr5Cl", "space_group": "C2", "property": "magnetic ground state among collinear orders", "method": {"name": "r²SCAN+U+rVV10 (U = 2.7 eV on Mo)", "program": "dft", "known_error": "On oxides and halides with a U in our tests, it told rightly whether a magnet has a net moment or is an antiferromagnet in 158 of 184, missed measured ordered moments by 0.3 μB on average, and gave an order to 10 of 11 that really have none. Its competing phases and elements may have used any of our builds. Put on one zero, their energies agreed within 0.13 meV per atom in nine of ten, but about one magnetic run in fifty ended in another state."}, "notes": ["The moments are spins alone, and a site's is that within a sphere whose radius is about 0.4 of its atom's shortest bond. That holds only a third to three quarters of a 4d or 5d ion's spin.", "With a U, an order of the d orbitals can distort a crystal far more than it really does."], "caution": "Some of these results are doubtful; see the notes after them.", "values": {"magnetic_order": "antiferromagnetic", "kind_of_order_is_decided_in_this_method": true, "net_moment_μB_per_formula_unit": 0.0, "site_moments_μB": {"Mo": [1.46, -1.46]}, "list_of_orders_from_another_structure_or_filling": [{"order": "the ground state's order (spins opposed in half of the Mo–Mo pairs at 7.18 Å, all at 7.41 Å and all at 7.47 Å)", "energy_meV_per_magnetic_atom": -1.2}, {"order": "parallel spins", "energy_meV_per_magnetic_atom": 0}, {"order": "spins opposed in half of the Mo–Mo pairs at 7.18 Å, all at 7.41 Å and none at 7.47 Å", "energy_meV_per_magnetic_atom": 0.0}, {"order": "spins opposed in half of the Mo–Mo pairs at 7.18 Å, none at 7.41 Å and all at 7.47 Å", "energy_meV_per_magnetic_atom": 0.8}, {"order": "spins opposed in all of the Mo–Mo pairs at 7.18 Å, none at 7.41 Å and none at 7.47 Å", "energy_meV_per_magnetic_atom": 3.9}]}, "structure": {"cell": {"a": 10.021, "b": 10.08, "c": 7.319, "beta": 132.89}, "sites": [["K", "2a", 0, 0, 0], ["K", "2a", 0, 0.4893, 0], ["Mo", "2b", 0, 0.7472, 0.5], ["Br", "2b", 0, 0.4959, 0.5], ["Br", "4c", 0.2131, 0.7459, 0.9805], ["Br", "4c", 0.2239, 0.2424, 0.4505], ["Cl", "2b", 0, 0.9826, 0.5]], "relaxed_in": "r²SCAN+U+rVV10 (U = 2.7 eV on Mo)", "starting_structure": "a calculated one from the Alexandria database"}, "ground_state": {"method": "r²SCAN+U+rVV10", "program": "dft", "energy_above_hull_meV_per_atom": 19}, "notes_on_the_results": {"notes": ["By their coarse meshes of k-points, the list's energies can be several meV off.", "The runs in the list of orders had another structure, spin state or filling of the orbitals than the ground state, so their energies don't measure the coupling of its spins.", "The crystal's relaxation began in space group I4mm with 9 atoms in the primitive cell, and didn't keep that symmetry.", "Spins are parallel out to 7.11 Å, and opposed in all of the Mo–Mo pairs at 7.32 Å and in all at 7.36 Å. The spins form alternating (001) layers, 5.4 Å apart. In the usual tetragonal axes of the undistorted crystal, they are (110) layers. With its spins parallel, the net moment is 2.00 μB per formula unit, which counts the spin outside the spheres too.", "This is the lowest state found from six collinear starts. The list's distances and energies, per Mo, are from rougher runs with fewer k-points, on the structure to which parallel spins first relaxed. With the two compared states relaxed and with the full k-points, this state lies 4.7 meV per Mo below parallel spins. The list leaves out the state without moments, which lies at +1302.", "Parallel spins gain 22 meV per Mo by a distortion that changes the crystal's symmetry, to which an opposed order led, and the comparison allows for that.", "The electrons with a U may settle in several states, and this is the lowest that a search found in this cell. The orbitals with a U have less symmetry than the starting structure, and the atoms were free to follow. A run that starts from free atoms' orbitals, with high parallel spins, ends instead in a metal. That lies 22 meV per atom above the lowest state that a search of the orbitals finds, with both on a starting guess that a learned potential had relaxed and DFT hadn't.", "The gap in r²SCAN+U+rVV10 may be too narrow, but a U on Mo or W can also open a gap in a crystal that is really a metal."]}}